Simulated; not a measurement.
{"formula": "Na4Al3Si3O12", "space_group": "P-43n", "property": "electric field gradients and quadrupole couplings", "method": {"name": "r²SCAN", "program": "dft", "known_error": "In our tests on 74 crystals, none a known magnet or with a U, 83 quadrupole couplings lay typically 10% from the measured ones, but small ones can be far off, and in four salts with nearly degenerate d orbitals Fe's Mössbauer splittings were mostly 1.6 to 3 times too large."}, "notes": ["The gradients are for atoms at rest. Vzz is the tensor's principal value of largest size. A coupling is the size of eQVzz/h, for the isotope's tabulated quadrupole moment Q (Stone, IAEA, INDC(NDS)-0833, 2021).", "The gradients are those of the magnetic state, whose order, uneven filling of the orbitals or slight distortion can give a site a gradient or an asymmetry that the structure's symmetry forbids. Where it makes a site's atoms differ, the largest is given. An NQR line leaves out the hyperfine field of that order, which would split it.", "The remaining notes are on the crystal's structure and ground state.", "r²SCAN can choose the wrong magnetic order, or give one to a crystal that really has none."], "caution": "The crystal's structure or ground state is in some doubt; see the notes after the results.", "structure": {"cell": {"a": 8.865}, "sites": [["Na", "8e", 0.176, 0.176, 0.176], ["Al", "6c", 0.25, 0.5, 0], ["Si", "6d", 0.25, 0, 0.5], ["O", "24i", 0.0647, 0.3615, 0.6488]], "relaxed_in": "r²SCAN", "starting_structure": "a calculated one from the Materials Project"}, "values": {"sites": {"Na": {"Vzz_1e21_V_per_m2": 0.53, "asymmetry": 0.0, "isotope": "23Na", "quadrupole_coupling_size_MHz": 1.34, "highest_NQR_line_MHz": 0.669}, "Al": {"Vzz_1e21_V_per_m2": -0.32, "asymmetry": 0.0, "Vzz_axis": "along ⟨100⟩", "isotope": "27Al", "quadrupole_coupling_size_MHz": 1.13, "highest_NQR_line_MHz": 0.34}, "Si": {"Vzz_1e21_V_per_m2": 0.23, "asymmetry": 0.0}, "O": {"Vzz_1e21_V_per_m2": 5.84, "asymmetry": 0.28, "isotope": "17O", "quadrupole_coupling_size_MHz": 3.62, "highest_NQR_line_MHz": 1.07}}}, "ground_state": {"method": "r²SCAN", "program": "dft", "energy_above_hull_meV_per_atom": 26, "magnetic_order": "ferromagnetic", "kind_of_order_is_decided_in_this_method": false}, "notes_on_the_results": {"notes": ["Among the atoms of Al, Vzz lies along 3 different directions.", "By Löwdin's projections, Al's p orbital along the axis of Vzz holds 0.38 electrons, and the two across it 0.40 each on average. These counts move charge from anions to cations, so they compare only between sites with like neighbours, and to about 0.03 electron. In our tests an imbalance of under 0.2 electron followed the gradient poorly.", "The remaining notes are on the crystal's structure and ground state.", "The magnetic order is undecided, since a rougher run with opposed spins, which are slight within the atomic spheres, ended near or below parallel spins and wasn't followed up.", "In r²SCAN, a gap as narrow as this crystal's is often half the real one, or less."]}, "run_times": {"this_property": ["r²SCAN single point with electric field gradients, 2 runs (44 atoms, spin-polarised): 68 s (5×5×5 k-mesh) and 72 s (128 k-points) on 16 vCPUs (AMD EPYC).", "r²SCAN single point (44 atoms, 128 k-points, spin-polarised): 91 s on 16 vCPUs (AMD EPYC).", "Together these used 62 vCPU-minutes."]}}